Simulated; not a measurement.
{"formula": "Ir5GaAl4", "space_group": "P4/mmm", "property": "plasma frequency and Fermi velocity", "method": {"name": "r²SCAN", "program": "The DFT code and BoltzTraP2 26.3.1", "known_error": "In our tests on 28 metals, its plasma frequencies missed the measured ones by 13% in the median and were mostly too high, most of all in the magnets Fe and FeSn, at 1.7 and 2.6 times the measured."}, "notes": ["BoltzTraP2 interpolated the bands from 2484 irreducible k-points. The sums over the Fermi surface are at 300 K, without spin–orbit coupling. The plasma frequency is Drude's, unscreened. All electrons are taken to have one mean free path λ, which isn't calculated. Correlations that make electrons heavier are left out."], "structure": {"cell": {"a": 2.999, "c": 15.003}, "sites": [["Ir", "1a", 0, 0, 0], ["Ir", "2g", 0, 0, 0.1993], ["Ir", "2g", 0, 0, 0.3986], ["Ga", "1d", 0.5, 0.5, 0.5], ["Al", "2h", 0.5, 0.5, 0.0997], ["Al", "2h", 0.5, 0.5, 0.2989]], "relaxed_in": "r²SCAN", "starting_structure": "a calculated one from the Alexandria database"}, "values": {"plasma_frequency_eV": 3.92, "rms_fermi_velocity_1e5_m_per_s": 6.33, "resistivity_times_mean_free_path_1e-16_ohm_m2": 24.8, "lowest_plasma_frequency_eV": 3.83, "highest_plasma_frequency_eV": 4.09, "resistivity_times_mean_free_path_along_best_axis_1e-16_ohm_m2": 24.7, "resistivity_times_mean_free_path_along_worst_axis_1e-16_ohm_m2": 24.9}, "ground_state": {"method": "r²SCAN", "program": "dft", "energy_above_hull_meV_per_atom": 5, "magnetic_order": "none"}, "notes_on_the_results": {"notes": ["The plasma frequency is 3.83 eV in the ab plane and 4.09 along c, with a root mean square of 3.92. On their own k-mesh, these sums have 0.20 states per eV and atom at the Fermi level.", "The resistivity times λ is 24.9 × 10⁻¹⁶ Ω m² in the ab plane and 24.7 along c, with a harmonic mean of 24.8."]}, "run_times": {"this_property": ["r²SCAN single point with band energies (10 atoms, 324 k-points, bands at 70 k-points): 18 s on 4 vCPUs (AMD EPYC).", "r²SCAN single point with band energies, 9 runs (10 atoms, 324 k-points): from 9 s (bands at 156 k-points) to 20 s (bands at 1,242 k-points) on 16 vCPUs (AMD EPYC), summing to 2.0 min.", "BoltzTraP2, band interpolation and Boltzmann transport, 5 runs (10 atoms, 12 bands): from 14 s (70 irreducible k-points) to 92 s (2,484 irreducible k-points) on 4 vCPUs (AMD EPYC), summing to 3.0 min.", "Together these used 46 vCPU-minutes."]}}